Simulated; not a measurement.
{"formula": "Fe2Pt3Cu", "space_group": "P4/mmm", "property": "optical response and colour of a metal", "method": {"name": "r²SCAN", "program": "dft", "known_error": "In our tests on 21 metals, its reflectance near 633 nm missed the measured one by 4 percentage points in the median, but by 19 to 28 in copper, TiN and AuAl₂, and in an earlier test by 38 in VN."}, "notes": ["The spectrum is that of independent particles, without local fields or spin–orbit coupling. The free electrons' damping isn't calculated, but taken as 0.1 eV. The transitions between bands are smeared by 0.1 eV, and their lifetimes, which would smooth peaks and dips, are left out.", "A reflectance is a flat surface's at normal incidence, and the colour is that of its mirror reflection in daylight. They and ε are means over polarisations. The film is free-standing and has that mean ε, and the sunlight is AM1.5G. The sphere is far smaller than the wavelength, and a value for a range is a mean over photon energy.", "These are the figures of the magnetic order that is given, and can change much with that order. The plasma energy and colour can be far off if the moments are false.", "The lowest plasmon is taken as the first energy at which ε₁ rises through zero with an ε₂ under 2, or under 5 if that zero is sharp.", "The remaining notes are on the crystal's structure and ground state.", "r²SCAN puts the magnetic metals Cr, Fe and Co too low in energy beside many of their compounds, so one that has been made can seem unstable, most of all where that element is among its competing phases.", "r²SCAN can give a metal moments that are too large, or that the real one lacks, and can choose the wrong order."], "values": {"unscreened_plasma_energy_of_free_electrons_eV": 6.65, "least_unscreened_plasma_energy_over_polarisations_eV": 5.88, "polarisation_of_plasmon_and_onset": "across c", "lowest_plasmon_eV": null, "interband_onset_eV": null, "reflectance_percent": {"450 nm": 61, "550 nm": 61, "633 nm": 62, "650 nm": 62}, "permittivity_at_633_nm": {"ε1": -4.1, "ε2": 28}, "interband_ε2": {"0.5 eV": 27, "0.75 eV": 22, "1 eV": 23, "1.25 eV": 26, "1.5 eV": 29, "2 eV": 27, "3 eV": 16, "5 eV": 6.0}, "plasmonic_quality_−ε1/ε2_at_633_nm": 0.15, "colour_CIELAB": {"L*": 82, "a*": 0, "b*": 0, "C*": 0}, "sunlight_absorbed_by_an_opaque_piece_percent": 35, "daylight_through_a_10_nm_film_percent": 17, "width_of_hyperbolic_range_eV": 0.0, "absorption_of_a_small_sphere_in_water_um2_per_um3": {"400 to 700 nm": 12, "700 to 1350 nm": 4.8}, "mean_interband_ε2_from_800_to_2500_nm": 25}, "structure": {"cell": {"a": 2.749, "c": 10.928}, "sites": [["Fe", "2g", 0, 0, 0.1696], ["Pt", "1c", 0.5, 0.5, 0], ["Pt", "2h", 0.5, 0.5, 0.3343], ["Cu", "1b", 0, 0, 0.5]], "relaxed_in": "r²SCAN", "starting_structure": "a calculated one from the Alexandria database"}, "ground_state": {"method": "r²SCAN", "program": "dft", "energy_above_hull_meV_per_atom": 30, "magnetic_order": "ferromagnetic"}, "notes_on_the_results": {"notes": ["The free electrons' plasma energy is 6.65 eV (7.0 across c and 5.9 along c). The plasmon is given for light polarised across c, where the crystal conducts best. That polarisation's ε₁ first rises through zero at 1.36 eV, but with an ε₂ of 27 that is too damped to count as a plasmon. That polarisation has no plasmon up to 24 eV.", "Up to 8 eV, the mean ε₂ of the transitions between bands has a local peak of 30 at 1.6 eV. For light polarised across c, the ε₂ of the transitions between bands is already over 1 at 0.3 eV, the lowest energy that is looked at, so no onset is given.", "The absorption of a small sphere of it in water has no strong, clear peak between 0.5 and 5 eV, but rises to 87 μm² per μm³ by 5 eV. The sphere's plasmon needs ε₁ near −3.5 and a small ε₂.", "From 1.36 eV to 1.77 eV, ε₁ is negative for one polarisation and positive for another, and that is the widest of several such stretches. But to count as hyperbolic it has to be larger in size than ε₂ in both, and no such range is 0.05 eV wide. Within that stretch it comes nearest at 1.64 eV, where ε is 1.0 + 29i across c and −9.0 + 34i along c."]}, "run_times": {"this_property": ["r²SCAN single point with independent-particle optics (6 atoms, 1,296 k-points, 324-point k-mesh for the optics, 111 bands, k·p interpolation between the k-points, spin-polarised): 2.2 min on 4 vCPUs (AMD EPYC)."]}}